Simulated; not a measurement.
{"subject": "A step of wet etching: the Si–H bond of SiH₂(GeH₃)–H, attacked in water by water, helped by NH₃, with 3 further water molecules", "context": "The cluster is a free molecule that stands for one site of SiGe, with no lattice to hold it. The etchant is met in ammonia and the SC-1 clean. Clusters and etchants are crossed systematically, so this needn't be a workable etch, and one step's rate isn't a film's etch rate.", "cluster_smiles": "[GeH3][SiH2:1][H:2]", "etchant_smiles": "[OH2:3].N", "numbered_atoms": "1 is the centre, 2 leaves it, and 3 or an atom like it attacks. Protons on N, O, S and halogens are free to move, so the names are of the starting forms.", "total_charge": 0, "method": {"search": "A learned potential (OrbMol-v2), with a correction for the solvent that we fitted to DFT, searched at random for the complexes, intermediates and saddles, with protons passing directly or by way of the other molecules. It kept only paths on which the named etchant breaks the named bond, though a water may bind the centre too, and which leave the cluster's other bonds whole. So an attack by another of the molecules, on another bond or on a capping group may be faster. Most of that search ran on a quicker network that we taught to copy the potential, which then refined the lowest. All structures are closed shells, so no path by way of radicals, or of the solid's own electrons and holes, was searched.", "structures_and_vibrations": "B3LYP-D4 in PySCF, in a C-PCM continuum of water with SMD's radii (but at least 2 Å for metals), then converged the lowest candidates, followed each saddle downhill to both its ends by relaxations in short steps, and gave the vibrations, by differences of its forces. Its basis is def2-SVP on H to F, and def2-TZVP on heavier atoms without the main groups' f functions, with diffuse functions on N, chalcogens and halogens. Every structure, vibration and energy here is from DFT or beyond. ", "energies": "Final energies are single points by PySCF, in the def2-TZVPD basis with density fitting, in SMD's continuum of water at 25 °C, with SMD18's radii for Br and I and at least 2 Å for each metal. Elements past Kr have def2's scalar-relativistic core potentials, and there is no other relativity, no spin–orbit coupling and no counterpoise correction. The second continuum is C-PCM, with 1.2 times the van der Waals radii (1.32 Å for H, and at least 2.4 Å for metals) and no surface tensions. The values in a vacuum are on the same structures. There most ions with two or more negative charges don't bind their last electrons, which only the basis holds in. CCSD(T) is a composite estimate of its basis limit in a vacuum, with ωB97M-V's solvation energy added: Hartree–Fock in quadruple zeta, MP2's correlation extrapolated from triple and quadruple zeta (both by PySCF), and Psi4's DLPNO-CCSD(T) less its local MP2 in triple zeta, with its normal cut-offs, but for a tight one on pairs and looser ones on triples. The bases are jun-cc-pV(n+d)Z for H, B to F and Al to Cl, cc-pwCVnZ for the d block, and aug-cc-pwCVnZ less its highest diffuse shell for the heavier p block, with core potentials from Cu on. The d block's outer cores and the heavier p block's d shells are correlated, and other cores are frozen. On 14 small reactions of ours, the local approximation was 0.014 eV (0.6% of their mean size) from canonical CCSD(T) on average, and at most 0.04 eV (3%), and bound every complex a little too weakly.", "charges_and_bond_orders": "Charges, Wiberg's bond orders (both in intrinsic atomic orbitals) and frontier levels are ωB97M-V's in SMD. Atoms are numbered by their lines in that point's own structure, and angles are in degrees.", "free_energies": "A free energy adds to each method's energy the zero-point and thermal terms of a rigid rotor and harmonic oscillator, with Grimme's free-rotor entropy for soft modes, at 1 mol/L. Each state is the lowest arrangement that was found for it, with no symmetry number or entropy of conformers, so values are for one bond. Changes of conformer and of hydrogen bonds, the moves of protons away from an intermediate's centre or within the reactants' and products' complexes, and a metal's uptake of water are all taken to be fast.", "barriers_and_rates": "The barrier is the largest rise in free energy along the path, from the separate reactants, their complex, or any intermediate that is reached before that rise's top. B3LYP-D4, with estimated thermal terms, judges which minima off the path are so reached. But where such a minimum seemed deep enough to raise the barrier, and its way in lay within about 30 kJ/mol of that top, ωB97M-V at 25 °C settles it for all methods. Every method's barrier is along the path that is lowest by ωB97M-V, which needn't be its own lowest. Rates are Eyring's, with no tunnelling or recrossing. The continuum is that of pure water at 25 °C at every temperature, which is a rough stand-in for a hot or concentrated bath, and its own entropy is counted in the energy. Bringing molecules together costs a gas's entropy here, so a barrier from the separate reactants probably grows too fast with temperature, by roughly 15 kJ/mol in 100 K, and these rates give no reliable activation energy."}, "known_errors": "These calculations missed their check against measurements, in every method. On 31 measured rates of molecules in water, ωB97M-V's barriers are 13 kJ/mol (17%) off on average, which is over a hundredfold in rate. It orders 49 of 53 clearly different pairs of molecules' rates rightly, but its differences are about as far off as the measured ones are large. Against 19 etch rates of Si, Ge and their compounds, each taken as one site's barrier, it's 27 kJ/mol (30%) off, and orders only 16 of 21 clear pairs rightly, so it doesn't predict selectivities. Its 22 activation energies are 30 kJ/mol (51%) too low on average. No molecule tested an oxidation, fluoride's attack on Si, or any bond of Si or Ge but Si–O, and nothing tested HfO₂, ZrO₂, a low-k film or any III–V compound but AlN. For Si–Si and Si–H bonds, ωB97M-V's barriers are 4 kJ/mol (5%) off on average against five etch rates of silicon, in baths with no oxidant. Water's own path also runs in such a bath, so a barrier above water's doesn't mean that this etchant slows the step. In our own tests, three new searches in place of the one, with an earlier and less thorough way of following them up, moved 102 barriers by 4 kJ/mol (6%) on average, 13 of them by over 10, and by at most 26. Converging and vibrating the structures again in a triple-zeta basis on every atom moved 21 smaller cases' barriers by 1.2 kJ/mol (1.4%) on average, and by at most 4. The forces leave out the grid's response. Adding it, on a finer grid, moved 34 structures' free energies by 0.3 kJ/mol on average (0.4% of a typical barrier), and by at most 3.", "separate_reactants": {"about": "The zero of every level is the cluster alone at 1 mol/L, and the etchant together with its waters at 1 mol/L, each in the continuum.", "cluster": {"centre": "Si1", "centre's_charge": 0.43, "centre's_neighbours": [{"atoms": "Si1–H3", "group": "H, which leaves", "length_ang": 1.486, "bond_order": 0.96, "charge": -0.13}, {"atoms": "Si1–Ge2", "group": "GeH₃", "length_ang": 2.39, "bond_order": 1.01, "charge": 0.23, "angle_from_the_leaving_atom": 110}, {"atoms": "Si1–H4", "group": "H", "length_ang": 1.486, "bond_order": 0.96, "charge": -0.13, "angle_from_the_leaving_atom": 109}, {"atoms": "Si1–H5", "group": "H", "length_ang": 1.486, "bond_order": 0.96, "charge": -0.13, "angle_from_the_leaving_atom": 109}], "highest_filled_eV": -10.049, "lowest_empty_eV": 1.314}, "etchant_with_its_waters": {"molecules": "NH₃ + 4 H₂O", "highest_filled_eV": -10.638, "imaginary_modes_counted_as_real_per_cm": ["34i"]}}, "mechanism": "associative: the centre takes a new group, and the bond breaks afterwards", "lowest_path_found": [{"point": "the reactants' complex", "molecules": "GeSiH₆ + NH₃ + 4 H₂O", "free_energy_at_25_C_kJ_per_mol": {"ωB97M-V": 30.3, "PBE0-D3(BJ)": 27.9, "r²SCAN-D4": 30.4, "LC-ωPBE-D3(BJ)": 28.9, "ωB97M-V in C-PCM": 41.1}, "energy_without_thermal_terms_by_ωB97M-V_kJ_per_mol": -21.7, "centre": "Si2", "centre's_charge": 0.42, "centre's_neighbours": [{"atoms": "Si2–H3", "group": "H, which leaves", "length_ang": 1.482, "bond_order": 0.96, "charge": -0.13}, {"atoms": "Si2–Ge1", "group": "GeH₃", "length_ang": 2.389, "bond_order": 1.01, "charge": 0.23, "angle_from_the_leaving_atom": 111}, {"atoms": "Si2–H12", "group": "H", "length_ang": 1.486, "bond_order": 0.96, "charge": -0.13, "angle_from_the_leaving_atom": 109}, {"atoms": "Si2–H13", "group": "H", "length_ang": 1.487, "bond_order": 0.96, "charge": -0.13, "angle_from_the_leaving_atom": 109}]}, {"point": "saddle 1", "what": "Between the two ends of its descents, Si2–O6 forms and H20 moves from O6 to N5.", "unstable_mode_per_cm": "138i", "that_mode_mostly_changes": ["Si2–O6"], "free_energy_at_25_C_kJ_per_mol": {"ωB97M-V": 78.3, "PBE0-D3(BJ)": 71.8, "r²SCAN-D4": 68.5, "LC-ωPBE-D3(BJ)": 75.5, "ωB97M-V in C-PCM": 77.3}, "energy_without_thermal_terms_by_ωB97M-V_kJ_per_mol": 22.5, "centre": "Si2", "centre's_charge": 0.49, "centre's_neighbours": [{"atoms": "Si2–H3", "group": "H, which leaves", "length_ang": 1.486, "bond_order": 0.94, "charge": -0.16}, {"atoms": "Si2–Ge1", "group": "GeH₃", "length_ang": 2.391, "bond_order": 0.98, "charge": 0.19, "angle_from_the_leaving_atom": 118}, {"atoms": "Si2–O6", "group": "OH", "length_ang": 2.297, "bond_order": 0.18, "charge": -0.89, "hydrogen_bonds_accepted": 2, "angle_from_the_leaving_atom": 81}, {"atoms": "Si2–H12", "group": "H", "length_ang": 1.485, "bond_order": 0.94, "charge": -0.15, "angle_from_the_leaving_atom": 117}, {"atoms": "Si2–H13", "group": "H", "length_ang": 1.53, "bond_order": 0.85, "charge": -0.24, "angle_from_the_leaving_atom": 99}], "other_changing_bonds": [{"atoms": "N5–H20", "length_ang": 1.113, "bond_order": 0.64}, {"atoms": "O6–H20", "length_ang": 1.487, "bond_order": 0.23}]}, {"point": "intermediate 1", "what": "an adduct", "molecules": "GeSiH₇O⁻ + NH₄⁺ + 3 H₂O", "free_energy_at_25_C_kJ_per_mol": {"ωB97M-V": 61.1, "PBE0-D3(BJ)": 56.5, "r²SCAN-D4": 53.8, "LC-ωPBE-D3(BJ)": 67.2, "ωB97M-V in C-PCM": 57.8}, "energy_without_thermal_terms_by_ωB97M-V_kJ_per_mol": 4.0, "centre": "Si2", "centre's_charge": 0.73, "centre's_neighbours": [{"atoms": "Si2–H3", "group": "H, which leaves", "length_ang": 1.486, "bond_order": 0.89, "charge": -0.19}, {"atoms": "Si2–Ge1", "group": "GeH₃", "length_ang": 2.623, "bond_order": 0.68, "charge": -0.06, "angle_from_the_leaving_atom": 88}, {"atoms": "Si2–O8", "group": "OH", "length_ang": 1.835, "bond_order": 0.43, "charge": -0.88, "hydrogen_bonds_accepted": 2, "angle_from_the_leaving_atom": 89}, {"atoms": "Si2–H12", "group": "H", "length_ang": 1.489, "bond_order": 0.9, "charge": -0.19, "angle_from_the_leaving_atom": 120}, {"atoms": "Si2–H13", "group": "H", "length_ang": 1.489, "bond_order": 0.9, "charge": -0.19, "angle_from_the_leaving_atom": 121}]}, {"point": "saddle 2", "what": "Between the two ends of its descents, Si2–H3 breaks and H18 moves from N5 to H3.", "unstable_mode_per_cm": "1128i", "that_mode_mostly_changes": ["N5–H18", "H3–H18"], "free_energy_at_25_C_kJ_per_mol": {"ωB97M-V": 97.7, "PBE0-D3(BJ)": 85.0, "r²SCAN-D4": 78.2, "LC-ωPBE-D3(BJ)": 94.8, "ωB97M-V in C-PCM": 101.1}, "energy_without_thermal_terms_by_ωB97M-V_kJ_per_mol": 48.9, "centre": "Si2", "centre's_charge": 0.77, "centre's_neighbours": [{"atoms": "Si2–H3", "group": "H₂, which leaves", "length_ang": 1.914, "bond_order": 0.3, "charge": -0.28}, {"atoms": "Si2–Ge1", "group": "GeH₃", "length_ang": 2.39, "bond_order": 0.95, "charge": 0.16, "angle_from_the_leaving_atom": 80}, {"atoms": "Si2–O8", "group": "OH", "length_ang": 1.748, "bond_order": 0.56, "charge": -0.91, "hydrogen_bonds_accepted": 1, "angle_from_the_leaving_atom": 177}, {"atoms": "Si2–H12", "group": "H", "length_ang": 1.48, "bond_order": 0.91, "charge": -0.17, "angle_from_the_leaving_atom": 82}, {"atoms": "Si2–H13", "group": "H", "length_ang": 1.486, "bond_order": 0.9, "charge": -0.17, "angle_from_the_leaving_atom": 80}], "other_changing_bonds": [{"atoms": "H3–H18", "length_ang": 1.006, "bond_order": 0.44}, {"atoms": "N5–H18", "length_ang": 1.335, "bond_order": 0.41}]}, {"point": "the products' complex", "molecules": "GeSiH₅O⁻ + NH₄⁺ + H₂ + 3 H₂O", "free_energy_at_25_C_kJ_per_mol": {"ωB97M-V": -29.2, "PBE0-D3(BJ)": -29.9, "r²SCAN-D4": -42.2, "LC-ωPBE-D3(BJ)": -31.4, "ωB97M-V in C-PCM": -27.5}, "energy_without_thermal_terms_by_ωB97M-V_kJ_per_mol": -59.3, "centre": "Si2", "centre's_charge": 0.91, "centre's_neighbours": [{"atoms": "Si2–H3", "group": "H₂, which leaves", "length_ang": 3.666, "bond_order": 0, "charge": -0.0}, {"atoms": "Si2–Ge1", "group": "GeH₃", "length_ang": 2.404, "bond_order": 0.93, "charge": 0.13}, {"atoms": "Si2–O8", "group": "O", "length_ang": 1.616, "bond_order": 0.89, "charge": -1.03, "hydrogen_bonds_accepted": 3}, {"atoms": "Si2–H12", "group": "H", "length_ang": 1.497, "bond_order": 0.88, "charge": -0.2}, {"atoms": "Si2–H13", "group": "H", "length_ang": 1.497, "bond_order": 0.88, "charge": -0.2}], "imaginary_modes_counted_as_real_per_cm": ["58i", "49i"]}], "barrier": {"at_25_C_kJ_per_mol": {"ωB97M-V": 97.7, "PBE0-D3(BJ)": 85.0, "r²SCAN-D4": 78.2, "LC-ωPBE-D3(BJ)": 94.8, "ωB97M-V in C-PCM": 101.1}, "range_over_the_methods_kJ_per_mol": 22.9, "that_range_as_percent_of_ωB97M-V's_barrier": 23, "by_ωB97M-V_it_runs": "from the separate reactants to saddle 2", "its_parts_by_ωB97M-V_kJ_per_mol": {"energy_in_a_vacuum": 33.3, "the_continuum": 15.6, "zero_point_energy": -2.0, "thermal_enthalpy": -1.5, "minus_T_times_entropy": 52.4}, "the_same_rise_by_the_structures'_B3LYP-D4_kJ_per_mol": 104.9}, "rates": [{"celsius": 25, "barrier_by_ωB97M-V_kJ_per_mol": 97.7, "log10_of_the_rate_per_second_with_1_mol_per_L_of_etchant": {"ωB97M-V": -4.3, "PBE0-D3(BJ)": -2.1, "r²SCAN-D4": -0.9, "LC-ωPBE-D3(BJ)": -3.8, "ωB97M-V in C-PCM": -4.9}, "log10_of_the_dilute_rate_constant_from_the_separate_reactants_by_ωB97M-V_L_per_mol_s": -4.3}, {"celsius": 80, "barrier_by_ωB97M-V_kJ_per_mol": 107.6, "log10_of_the_rate_per_second_with_1_mol_per_L_of_etchant": {"ωB97M-V": -3.0, "PBE0-D3(BJ)": -1.2, "r²SCAN-D4": -0.2, "LC-ωPBE-D3(BJ)": -2.6, "ωB97M-V in C-PCM": -3.5}}], "net_reaction": {"about": "That bond's reaction with the neutral reagent, between separate molecules in the continuum with no explicit water, each at 1 mol/L but for water, which is pure. Against eight measured equilibria, ωB97M-V's net reactions are 28 kJ/mol (109%) too favourable for the four in which HF replaces a borate's OH, and 6 (47%) off on average for the rest.", "smiles": "O + [SiH3][GeH3] >> O[SiH2][GeH3] + [H][H]", "free_energy_at_25_C_kJ_per_mol": {"ωB97M-V": -49.7, "PBE0-D3(BJ)": -42.6, "r²SCAN-D4": -54.0, "LC-ωPBE-D3(BJ)": -45.7, "CCSD(T)": -48.7, "ωB97M-V in C-PCM": -57.1}, "energy_without_thermal_terms_by_ωB97M-V_kJ_per_mol": -37.5}, "other_saddles_or_held_points": {"about": "These are the structures' own B3LYP-D4 energies, with no thermal terms, above the reactants' complex. None is on the paths above.", "list": [{"between": ["the products' complex", "an intermediate with the bond broken and a new group on the centre"], "is_a_saddle": true, "energy_kJ_per_mol": 57.5, "changing_bonds_ang": ["H–H 1.14", "O–H 1.13"]}, {"between": ["intermediate 1", "an intermediate with the bond broken and a new group on the centre"], "is_a_saddle": true, "energy_kJ_per_mol": 83.0, "changing_bonds_ang": ["Si–H 2.30"]}]}, "starts_in_the_search": 9745, "series": ["Si–H, with H or GeH₃ on the centre, in which what changes is the number of GeH₃ groups on the centre", "Si(GeH₃)–H, with H or OH on the centre, in which what changes is the number of OH groups on the centre", "Si(GeH₃)–H, with H or F on the centre, in which what changes is the number of F groups on the centre", "SiH₂(GeH₃)–H with each etchant"], "structures_ang": {"the separate cluster": ["Si -0.064 -1.006 -0.659", "Ge 0.063 0.990 0.649", "H -1.444 -1.201 -1.174", "H 0.865 -0.924 -1.816", "H 0.305 -2.189 0.162", "H -0.323 2.220 -0.197", "H 1.495 1.201 1.182", "H -0.896 0.911 1.854"], "the reactants' complex": ["Ge 2.635 0.310 1.113", "Si 1.708 -1.293 -0.397", "H 0.536 -0.733 -1.112", "O -1.855 -2.679 0.865", "N 0.401 2.346 -1.546", "O -2.660 -1.161 -1.402", "O -1.743 1.256 -0.299", "O -1.266 -0.230 1.945", "H 3.018 1.605 0.367", "H 1.634 0.683 2.226", "H 3.905 -0.252 1.786", "H 1.281 -2.511 0.340", "H 2.733 -1.686 -1.400", "H -1.036 -3.164 0.679", "H -1.562 -1.847 1.313", "H 1.216 2.410 -0.930", "H 0.682 1.761 -2.337", "H 0.237 3.284 -1.917", "H -2.406 -1.771 -0.676", "H -2.360 -0.283 -1.079", "H -2.398 1.961 -0.184", "H -0.947 1.688 -0.762", "H -1.394 0.362 1.162", "H -0.361 -0.058 2.246"], "saddle 1": ["Ge -0.950 -0.581 1.871", "Si 0.451 1.268 2.449", "H 1.922 1.063 2.415", "O -1.432 1.624 -1.177", "N 2.086 -0.695 -0.648", "O 0.759 1.382 0.175", "O -2.074 -0.898 -1.893", "O 0.334 -2.065 -2.462", "H -2.354 -0.114 1.418", "H -0.397 -1.470 0.736", "H -1.181 -1.512 3.089", "H -0.047 2.645 2.201", "H 0.247 1.225 3.964", "H -0.573 1.554 -0.624", "H -2.094 1.991 -0.573", "H 1.497 -1.214 -1.333", "H 2.969 -0.432 -1.096", "H 2.295 -1.308 0.145", "H 1.287 2.181 0.028", "H 1.544 0.211 -0.297", "H -1.865 0.034 -1.607", "H -2.389 -1.334 -1.086", "H -0.548 -1.644 -2.294", "H 0.513 -1.912 -3.402"], "intermediate 1": ["Ge -2.809 -2.589 -0.088", "Si -1.751 -0.195 0.081", "H -0.434 -0.852 0.283", "O 2.816 -0.634 0.821", "N 1.276 1.479 1.851", "O 0.811 1.851 -1.793", "O 2.033 -0.582 -1.792", "O -0.928 1.440 0.217", "H -2.278 -3.556 -1.222", "H -4.363 -2.705 -0.358", "H -2.691 -3.561 1.154", "H -2.254 0.056 -1.298", "H -2.669 0.070 1.223", "H 2.569 -0.652 -0.140", "H 3.776 -0.498 0.835", "H 1.897 0.709 1.501", "H 0.395 1.515 1.264", "H 1.771 2.375 1.787", "H 0.314 2.043 -2.603", "H 0.122 1.750 -1.080", "H 1.032 1.306 2.832", "H 1.344 -1.250 -1.934", "H 1.561 0.289 -1.850", "H -1.538 2.189 0.309"], "saddle 2": ["Ge -1.884 0.235 -1.165", "Si -1.279 -0.899 0.850", "H -0.770 -2.208 -0.449", "O -0.282 2.584 1.836", "N 1.317 -2.060 -1.498", "O 1.339 2.189 -0.337", "O 2.897 -0.041 0.040", "O -1.677 0.272 2.086", "H -2.491 1.644 -0.939", "H -2.922 -0.579 -1.975", "H -0.660 0.426 -2.093", "H 0.158 -0.976 1.199", "H -2.157 -2.025 1.261", "H -0.801 1.750 1.984", "H 2.330 0.764 -0.062", "H 1.790 -2.968 -1.509", "H 1.912 -1.374 -1.005", "H 0.129 -2.158 -0.897", "H 0.740 2.333 0.440", "H 0.744 1.991 -1.076", "H 1.188 -1.753 -2.466", "H 2.753 -0.326 0.955", "H -2.620 0.478 2.180", "H 0.244 2.701 2.641"], "the products' complex": ["Ge 1.926 2.434 0.783", "Si 2.000 0.484 -0.620", "H -1.490 1.361 -1.318", "O -3.094 -1.202 -0.236", "N -1.120 0.003 1.446", "O -0.924 -1.597 -1.847", "O 1.447 -2.843 1.108", "O 0.878 -0.600 -0.199", "H 2.199 2.091 2.269", "H 0.543 3.130 0.749", "H 2.971 3.502 0.377", "H 1.844 0.953 -2.032", "H 3.390 -0.064 -0.525", "H -3.708 -0.581 -0.656", "H -2.375 -1.347 -0.905", "H -0.268 -0.210 0.821", "H -1.218 1.014 1.576", "H -1.966 -0.373 0.967", "H -0.933 -1.062 -2.655", "H -0.204 -1.194 -1.270", "H -1.347 2.108 -1.296", "H 1.209 -3.561 0.504", "H 1.253 -2.006 0.596", "H -1.012 -0.441 2.363"]}, "run_times": ["search by a learned potential (OrbMol-v2) plus a model of solvation (24 atoms): 655 s on 32 vCPUs (AMD EPYC).", "convergence of saddles, with the descents to their ends, by B3LYP-D4 in C-PCM water, in PySCF, 4 runs (24 atoms): 583 to 605 s each on 8 vCPUs (AMD EPYC, Intel Xeon).", "relaxation of the lowest candidates by B3LYP-D4 in C-PCM water, in PySCF, 3 runs (24 atoms): 272 to 371 s each on 8 vCPUs (AMD EPYC, Intel Xeon).", "vibrations by B3LYP-D4 in C-PCM water, in PySCF, 5 runs (24 atoms): 409 to 662 s each on 16 vCPUs (AMD EPYC, Intel Xeon).", "def2-TZVPD single points in PySCF, in four functionals in SMD water, and in ωB97M-V also in C-PCM and a vacuum, 11 runs (2 to 24 atoms): 5 to 591 s each on 4 vCPUs (AMD EPYC, Intel Xeon).", "search by a learned potential (OrbMol-v2) plus a model of solvation, 4 runs (2 to 9 atoms): 10 to 30 s each on 4 vCPUs (AMD EPYC).", "relaxation of the lowest candidates by B3LYP-D4 in C-PCM water, in PySCF, 5 runs (2 to 16 atoms): 12 to 155 s each on 4 vCPUs (AMD EPYC).", "vibrations by B3LYP-D4 in C-PCM water, in PySCF, 5 runs (2 to 16 atoms): 4 to 267 s each on 4 vCPUs (AMD EPYC).", "search by a learned potential (OrbMol-v2) plus a model of solvation (16 atoms): 433 s on 16 vCPUs (AMD EPYC)."]}